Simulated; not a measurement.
{"formula": "EuBr2", "space_group": "P4/n", "property": "refractive index and optical absorption", "method": {"name": "r²SCAN+rVV10 by independent particles, moved to HSE06's gap, without excitons, local fields, phonons or spin–orbit coupling", "program": "dft", "known_error": "We have no test on magnets, and in our tests on 54 other crystals with direct gaps over 1.2 eV, it missed the refractive index measured below the gap by 3% on average."}, "notes": ["The onsets share the error of HSE06's gap. In our tests on three rock-salt chalcogenides of divalent europium, HSE06's gap was 1 to 1.5 eV narrower than the measured one, and we have no test on its other compounds.", "The remaining notes are on the crystal's structure and ground state.", "r²SCAN can make the volume of a compound of divalent Eu 5% too small.", "Going by its formulas, the lowest mixture of competing phases holds more trivalent Eu than the crystal does. r²SCAN binds that ion too weakly, and so puts the crystal too low against that mixture, by up to about 40 meV per atom.", "r²SCAN puts europium's filled 4f states too high, so the real gap may be much wider than r²SCAN's.", "r²SCAN+rVV10 can choose the wrong magnetic order, or give one to a crystal that really has none."], "caution": "Some of these results are doubtful; see the notes after them.", "structure": {"origin_choice": 2, "cell": {"a": 11.449, "c": 6.991}, "sites": [["Eu", "2c", 0.25, 0.25, 0.1365], ["Eu", "8g", 0.0896, 0.5993, 0.2494], ["Br", "2a", 0.25, 0.75, 0], ["Br", "2b", 0.25, 0.75, 0.5], ["Br", "8g", 0.0392, 0.3415, 0.3723], ["Br", "8g", 0.0417, 0.1618, 0.8896]], "relaxed_in": "r²SCAN+rVV10", "starting_structure": "a calculated one from the Materials Project"}, "values": {"refractive_index_at_long_wavelengths": 1.88, "electronic_permittivity": 3.54, "refractive_index_at_589_nm": 1.93, "refractive_index_at_589_nm_by_polarisation": {"across c": 1.93, "along c": 1.91}, "birefringence_at_long_wavelengths": 0.016, "birefringence_at_589_nm": 0.017, "abbe_number": 26, "onset_of_direct_absorption_at_1_per_μm_eV": 3.51, "onset_above_band_gap_eV": 0.18, "onset_of_direct_absorption_at_10_per_μm_eV": 4.06, "direct_absorption_at_589_nm_per_μm": 0, "efficiency_of_an_ideal_solar_cell_0.5_μm_thick_by_direct_absorption_percent": 1.4}, "ground_state": {"method": "r²SCAN+rVV10", "program": "dft", "energy_above_hull_meV_per_atom": 0, "magnetic_order": "ferromagnetic"}, "notes_on_the_results": {"notes": ["Every transition is moved up by 2.12 eV, which makes the least direct gap 3.35 eV, as in HSE06. That is also its band gap, to within 0.02 eV.", "The transition across r²SCAN+rVV10's least direct gap, at Z, is weak: its Kane energy 2|p|²/m is 0.09 eV, as a mean over polarisations (0.08 across c and 0.12 along c). That is summed over the 14 transitions within about 0.03 eV of the lowest. No transition at that point up to 3.0 eV higher has a mean Kane energy of 1 eV.", "The polarisations' onsets lie close together: their spread, from where one reaches 1 per μm to where all do, is 0.02 eV.", "Up to 10 eV, the mean ε₂, smoothed by 0.1 eV, has peaks of 1.3 at 4.6 eV and 6.9 at 9.5 eV.", "The shift exceeds the gap that it corrects, so the strength of the absorption near the edge is uncertain. Where that absorption is strong, the index is uncertain too, even at long wavelengths. In a magnet one shift for all transitions is crude, and those within an ion's own shell, which colour many such crystals, are missing. r²SCAN+rVV10 misplaces the f levels of Eu, so the transitions from or to them are unreliable."]}, "run_times": {"this_property": ["HSE06 single point with band energies (30 atoms, 8 k-points, bands at 2 k-points, spin-polarised): 53 s on 32 vCPUs (AMD EPYC).", "r²SCAN+rVV10 single point with independent-particle optics (30 atoms, 72 k-points, 36-point k-mesh for the optics, 469 bands, k·p interpolation between the k-points, spin-polarised): 3.1 min on 16 vCPUs (AMD EPYC).", "r²SCAN+rVV10 single point with independent-particle optics (30 atoms, 72 k-points, 1 k-point for the optics, 168 empty bands, spin-polarised): 3.2 min on 16 vCPUs (AMD EPYC).", "Together these used 2.2 vCPU-hours."]}}